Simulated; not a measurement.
{"formula": "HfMnRh4Zn2", "space_group": "P4/mmm", "property": "orbital make-up of the electronic states", "method": {"name": "r²SCAN, with Löwdin's projections of the states", "program": "our DFT code", "known_error": "In our tests on 61 crystals, our DFT code and VASP agreed within 0.05 eV on a centre and 1 point on a share nine times in ten, but another choice of orbitals often changes a share by 10 to 60% of itself, and typically moves a centre by 0.1 eV, or by 0.3 for an early metal's d and 0.7 for a metal's p."}, "notes": ["Our DFT code projects the states on free atoms' orbitals, made orthogonal by Löwdin's method, and our own script averages over energy, so counts and shares are approximate.", "A shell's centre is the mean energy of the middle 80% of its filled states, over all its element's atoms, and its marks are the means around their 10% and 90% points. Its count includes its share of the bonds, so a formally empty shell has one too.", "In our tests against measurement (in arXiv:1505.05245 and arXiv:2007.11150), r²SCAN put the d states of Zn and Cd 1.6 to 3.2 eV too high.", "Energies are from the Fermi level, and states are counted down to −12 eV, or −17 for Hf 5d and Zn 3d. A shell may have gaps between its marks, so its centre is a mean and needn't be a level. Weight in a distant band can pull a mark far out, and the centre too.", "Densities of states are of both spins, and are converged to about 5%, except beside narrow peaks and in dips. Those at the Fermi level are averaged over about 0.1 eV, so beside a steep edge they take in its tail.", "The rest of the states lies in shells that aren't named, such as most elements' outer s, or in no orbital, as between the atoms. Most metals' empty p shells aren't projected on, so their neighbours' counts and shares take in part of that weight.", "These states are calculated without spin–orbit coupling, which would split Hf 5d.", "The remaining notes are on the crystal's structure and ground state.", "r²SCAN can give a metal moments that are too large, or that the real one lacks, and can choose the wrong order."], "structure": {"cell": {"a": 4.327, "c": 6.121}, "sites": [["Hf", "1a", 0, 0, 0], ["Mn", "1d", 0.5, 0.5, 0.5], ["Rh", "4i", 0, 0.5, 0.2585], ["Zn", "1b", 0, 0, 0.5], ["Zn", "1c", 0.5, 0.5, 0]], "relaxed_in": "r²SCAN", "starting_structure": "a calculated one from the Open Quantum Materials Database"}, "values": {"filled_shells": {"Hf 5d": {"electrons_per_atom": 3.0, "centre_eV": -3.09, "lower_mark_eV": -5.8, "upper_mark_eV": -0.9}, "Mn 3d": {"electrons_per_atom": 5.5, "centre_eV": -2.78, "lower_mark_eV": -4.4, "upper_mark_eV": -0.9}, "Rh 4d": {"electrons_per_atom": 8.5, "centre_eV": -2.48, "lower_mark_eV": -4.5, "upper_mark_eV": -0.9}, "Zn 3d": {"electrons_per_atom": 10.0, "centre_eV": -6.9, "lower_mark_eV": -7.0, "upper_mark_eV": -6.2}}, "states_at_the_fermi_level_per_eV_per_atom": 0.46, "mean_states_per_eV_per_atom_in_ranges_from_the_fermi_level": {"−1.5 to 0 eV": 0.93, "−0.3 to 0 eV": 0.48, "0 to 0.3 eV": 0.33, "0 to 1.5 eV": 0.34}, "shares_at_the_fermi_level_percent": {"Rh 4d": 67, "Mn 3d": 10, "Hf 5d": 6, "the rest": 17}, "states_at_the_fermi_level_per_eV_per_atom_of_its_element": {"Hf 5d": 0.23, "Mn 3d": 0.36, "Rh 4d": 0.61, "Zn 3d": 0.008}}, "ground_state": {"method": "r²SCAN", "program": "our DFT code", "energy_above_hull_meV_per_atom": 0, "magnetic_order": "antiferromagnetic"}, "notes_on_the_results": {"notes": ["Within 1.5 eV of the Fermi level the density of states, per eV and atom and averaged over about 0.1 eV, is highest (1.54) at the lower end of that range. Within 1.5 eV of the Fermi level it is lowest (0.18) at +0.70 eV."]}, "run_times": {"this_property": ["Our DFT code, r²SCAN single point with density of states (16 atoms, 200 k-points, 1,500-point k-mesh for the density of states, spin-polarised): 51 s on 16 vCPUs (AMD EPYC)."]}}